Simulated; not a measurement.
{"formula": "Ce2WN4", "space_group": "I4/mmm", "property": "magnetic moments under pressure", "method": {"name": "r²SCAN, from cells of slightly less and more volume with the shape and atoms relaxed, at 0 K", "program": "dft", "known_error": "In our tests of r²SCAN on three strongly magnetic metals, the net moment's fall with pressure was within 12% of the measured one in two of them, but three times too small in YFe₂, and in 29 crystals whose d ln m/d ln V was 1 or more, another meta-GGA found no magnetic order in half, and typically differed by a factor of two in the rest."}, "notes": ["The values leave out spin–orbit coupling.", "The remaining notes are on the crystal's structure and ground state.", "r²SCAN leaves the 4f electron of trivalent Ce at the Fermi level, which can make an insulator a metal. A partly filled 4f shell has several states in r²SCAN, and a calculation can end in one that is up to 0.1 eV per atom above the lowest.", "r²SCAN can give a metal moments that are too large, or that the real one lacks, and can choose the wrong order."], "structure": {"cell": {"a": 3.942, "c": 12.341}, "sites": [["Ce", "4e", 0, 0, 0.3544], ["W", "2a", 0, 0, 0], ["N", "4c", 0, 0.5, 0], ["N", "4e", 0, 0, 0.1707]], "relaxed_in": "r²SCAN", "starting_structure": "a calculated one from the Alexandria database"}, "values": {"log_moment_slope_with_log_volume": 2.26, "hydrostatic_bulk_modulus_GPa": 206}, "ground_state": {"method": "r²SCAN", "program": "dft", "energy_above_hull_meV_per_atom": 2, "magnetic_order": "antiferromagnetic"}, "notes_on_the_results": {"notes": ["With 2% less and more volume (steps of 0.02 in ln V), and the shape and atoms relaxed, in the same magnetic order, the pressure changes by +4.27 and −3.96 GPa, which is a bulk modulus of 206 GPa. Each 1% of volume changes a by 0.32% and c by 0.36%.", "The integral of the spin density's size, which is 0.21 μB per atom, changes by −4.88% when squeezed and by +4.16% when stretched, so d ln m/d ln V is 2.26."]}, "run_times": {"this_property": ["r²SCAN relaxation in a fixed cell, 6 runs (14 atoms, 480 k-points, spin-polarised): from 72 s (3 steps) to 4.2 min (4 steps) on 16 vCPUs, summing to 20 min."]}}